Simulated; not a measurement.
{"material": "amorphous SiO₂/largely crystalline HfO₂ with an oxide layer of 75% Nb and 25% Ca", "family": "dipole layers between amorphous silica and largely crystalline hafnia", "design": {"dopant": "Ca", "codopant": "Nb", "share": 75}, "added_cations_1e14_per_cm2": {"Ca": 1.81, "Nb": 5.44}, "method": "Learned potentials made this structure. NEP89 quenched the two films, and PET-MAD relaxed them, and then, with every mass set to 25 u, melted the middle of the stack at 5000 K, held it at 3200 K for 4.5 ps, cooled it to 1400 K in 9 ps and then to 100 K, and relaxed it. r²SCAN at 500 eV (PAW, Γ point, dipole correction) then relaxed it for up to 12 steps, towards 0.12 eV/Å. Atoms tagged 0 stayed where the potentials put them, and those tagged 2 moved as one body. The undoped stacks' and crystalline oxides' values were calculated beforehand in the DFT code, with the same PAW files. A threshold shift is the vacuum step of a blank, which is the same stack with a layer of HfO₂, less this stack's.", "check_against_measurements": "This method missed its check: for six elements, differences between mean shifts were 0.32 V off, where 0.25 was allowed and predicting no change gives 0.44. That supports a large change's direction, and not its size. The other quantities are unchecked. No measured shift was compared for Ca. No measured shift was compared for Nb.", "limits": "There is no silicon channel, gate metal or fixed charge, and the layer was put at the interface by hand. The potentials have no explicit long-range electrostatics. PET-MAD's energies favour large dipoles more than r²SCAN's do, so it probably exaggerates differences between layers. The slab's free faces can set its gap. The melt's height is fixed by an assumed volume for each oxide, which the added thickness mostly repeats.", "note": "This is one small glass. Its step scatters from glass to glass by 0.6 to 1.2 V, depending on the layer, so only the mean of many is a prediction. A state's shares are as the DFT code divides it among the atoms, and another division would give other shares.", "zero_of_the_shifts": "The blank only adds HfO₂ to HfO₂, which should shift nothing, yet its vacuum step lies 0.26 ± 0.05 V from that of the stack with no layer, for an unknown cause. So the zero of these shifts is unsure by about that much, and those from the blank were mostly more negative than the measured ones.", "threshold_shift_of_all_cells_V": {"mean": -0.289, "standard_error": 0.073, "cells": 126, "mean_from_the_stack_with_no_layer": -0.029}, "r2SCAN": {"vacuum_step_hafnia_less_silica_eV": -1.999, "slab_gap_eV": 3.002, "highest_filled_state_shares": {"O": 0.96, "Si": 0.02, "Hf": 0.0, "Nb": 0.01, "Ca": 0.01}, "lowest_empty_state_shares": {"O": 0.3, "Si": 0.0, "Hf": 0.07, "Nb": 0.62, "Ca": 0.0}, "threshold_shift_V": 0.406, "largest_force_left_eV_per_angstrom": 0.115, "dopants": {"Ca": {"effective_coordination_number": 4.54, "oxygen_bond_angstrom": 2.349, "share_of_its_oxygens_on_Si": 0.36, "share_of_its_oxygens_on_Hf": 0.36}, "Nb": {"effective_coordination_number": 4.79, "oxygen_bond_angstrom": 1.925, "share_of_its_oxygens_on_Si": 0.29, "share_of_its_oxygens_on_Hf": 0.57}}, "Si_O_Si_bridges": 43, "oxygens_on_one_Si": 10, "O_O_bonds": 0}, "structure_from_the_learned_potentials": {"cell_angstrom": [10.5, 10.5, 30.0], "elements": "O O O Si O O Si O O Si Si Si O O Si Si O Si O Si O Si Si Si O O Si O Si O O O Si Si O O Si O O Si O O Si O O O O O O O O O O Si O Si Si O O Si O O O O O O O O Si O O O O O O O Hf Hf Hf Hf Hf Hf O Hf O Hf O O O O Hf O Hf O O O Hf O O Hf O O O O O O Hf Hf O O O O Hf Hf O O O O O O O O O O Hf O O O O O Hf Hf Hf Hf O Hf O Hf O O O O O Hf O Nb O O Ca Nb Ca Nb O Nb O O O O O O Nb O O Nb O O O O O", "tags": "1001000010000011101111011111001000101000010000101111001100011000011101012112222121111112122211222211221111112121212121112122212122112222121212211111111111111111111111111", "positions_angstrom": [[8.47, 5.564, 14.446], [1.394, 6.51, 7.66], [8.62, 4.161, 5.402], [3.599, 4.576, 13.779], [8.257, 10.079, 8.942], [5.277, 7.773, 5.874], [3.845, 8.242, 6.442], [9.301, 0.424, 6.841], [4.974, 8.525, 10.285], [4.896, 7.31, 9.153], [1.675, 0.043, 9.028], [8.517, 4.153, 8.53], [9.757, 8.275, 7.574], [2.667, 0.768, 7.991], [8.342, 9.604, 10.465], [6.757, 0.447, 12.574], [5.351, 1.15, 12.262], [6.628, 7.547, 6.728], [4.418, 6.044, 9.994], [1.499, 0.673, 12.03], [4.139, 2.325, 10.295], [9.727, 5.563, 13.444], [4.367, 3.67, 6.445], [6.035, 8.352, 11.487], [9.787, 9.08, 10.965], [9.406, 2.576, 14.949], [7.113, 3.675, 10.819], [9.334, 6.588, 12.163], [2.022, 5.938, 6.277], [6.277, 7.185, 8.295], [7.463, 8.262, 10.744], [3.202, 4.806, 6.311], [3.911, 0.792, 6.98], [8.727, 9.536, 7.492], [6.558, 2.614, 9.709], [3.847, 7.892, 8.046], [10.272, 7.511, 11.188], [3.892, 2.138, 6.022], [4.679, 3.568, 8.034], [0.535, 7.675, 8.38], [0.061, 2.708, 6.571], [7.785, 2.991, 12.074], [7.195, 4.681, 6.073], [7.486, 8.92, 6.66], [1.434, 8.998, 8.624], [0.747, 5.16, 5.56], [9.63, 8.771, 13.995], [3.81, 9.864, 6.2], [10.49, 6.929, 9.712], [7.672, 0.332, 11.226], [6.232, 9.353, 12.762], [2.634, 1.742, 12.338], [7.202, 4.192, 7.611], [10.064, 4.243, 6.222], [5.868, 4.512, 11.392], [4.857, 5.73, 11.536], [5.148, 2.332, 8.963], [7.341, 6.294, 6.012], [0.371, 0.977, 8.827], [4.132, 2.156, 11.946], [1.955, 0.06, 10.597], [2.702, 7.331, 5.688], [9.688, 4.899, 7.673], [8.979, 2.593, 8.647], [5.714, 4.137, 5.595], [3.56, 5.572, 12.465], [4.305, 3.287, 13.1], [8.148, 4.66, 10.009], [9.943, 1.676, 7.695], [5.75, 6.937, 12.223], [5.21, 1.019, 7.976], [1.166, 7.656, 11.985], [10.002, 0.826, 24.598], [2.427, 7.091, 17.414], [10.0, 1.736, 20.663], [1.253, 3.219, 22.582], [3.006, 4.636, 23.063], [1.253, 1.973, 24.169], [8.259, 7.218, 24.173], [1.376, 5.614, 16.071], [6.505, 4.637, 23.062], [8.281, 2.849, 20.458], [0.49, 6.321, 14.241], [8.288, 8.092, 20.556], [9.932, 4.249, 20.864], [2.975, 5.501, 19.09], [1.103, 6.349, 19.361], [8.264, 8.467, 22.59], [8.192, 4.112, 18.849], [1.255, 5.746, 22.782], [10.006, 9.882, 23.076], [1.256, 8.468, 22.589], [1.286, 2.727, 20.515], [9.947, 7.01, 20.99], [10.009, 8.514, 24.552], [3.004, 8.516, 24.546], [8.254, 1.971, 24.168], [3.002, 3.269, 24.538], [1.283, 3.934, 19.011], [6.533, 0.286, 19.365], [10.003, 3.267, 24.543], [4.754, 0.498, 22.779], [8.156, 9.339, 18.919], [8.267, 1.328, 18.921], [6.584, 9.572, 20.969], [1.02, 8.911, 19.145], [4.754, 8.088, 20.469], [4.803, 2.971, 20.45], [4.756, 5.75, 22.774], [10.239, 9.83, 17.27], [6.502, 3.267, 24.533], [3.14, 4.361, 20.849], [3.002, 9.884, 23.072], [8.838, 8.242, 17.251], [3.009, 6.073, 24.591], [6.518, 4.328, 20.892], [8.256, 0.494, 22.783], [2.751, 10.094, 17.567], [3.081, 9.653, 20.852], [1.379, 1.061, 19.151], [3.004, 0.828, 24.594], [0.043, 7.337, 16.678], [1.252, 0.496, 22.784], [4.752, 3.224, 22.579], [6.504, 9.885, 23.071], [7.448, 8.336, 16.053], [6.506, 6.074, 24.59], [6.507, 1.77, 20.741], [8.26, 3.219, 22.581], [8.257, 5.747, 22.779], [10.044, 5.138, 18.982], [10.016, 0.182, 19.219], [4.753, 1.974, 24.163], [4.757, 7.22, 24.169], [10.005, 6.072, 24.595], [10.006, 4.634, 23.067], [9.924, 9.565, 20.938], [1.256, 7.219, 24.174], [3.058, 4.726, 17.146], [6.507, 8.516, 24.543], [6.58, 7.036, 20.65], [4.755, 8.472, 22.587], [6.502, 0.827, 24.592], [6.564, 5.556, 19.186], [0.03, 1.35, 12.185], [1.526, 8.701, 17.053], [4.734, 6.599, 19.064], [6.489, 5.516, 17.114], [7.545, 7.605, 14.053], [3.242, 0.288, 19.285], [8.218, 4.016, 16.172], [5.015, 4.466, 16.611], [4.792, 1.414, 18.918], [9.241, 2.344, 13.202], [4.891, 9.469, 19.029], [10.076, 4.105, 12.859], [4.953, 4.141, 18.799], [7.746, 0.983, 13.689], [4.689, 5.175, 14.86], [1.574, 10.04, 13.156], [0.833, 8.401, 13.724], [3.122, 1.796, 20.697], [2.236, 4.471, 14.601], [1.118, 7.84, 20.638], [8.48, 6.738, 18.782], [2.926, 7.117, 20.731], [5.894, 2.99, 16.252], [10.354, 4.752, 16.989], [2.0, 8.53, 15.247]]}, "structure_after_r2SCAN": {"cell_angstrom": [10.5, 10.5, 30.0], "elements": "O O O Si O O Si O O Si Si Si O O Si Si O Si O Si O Si Si Si O O Si O Si O O O Si Si O O Si O O Si O O Si O O O O O O O O O O Si O Si Si O O Si O O O O O O O O Si O O O O O O O Hf Hf Hf Hf Hf Hf O Hf O Hf O O O O Hf O Hf O O O Hf O O Hf O O O O O O Hf Hf O O O O Hf Hf O O O O O O O O O O Hf O O O O O Hf Hf Hf Hf O Hf O Hf O O O O O Hf O Nb O O Ca Nb Ca Nb O Nb O O O O O O Nb O O Nb O O O O O", "tags": "1001000010000011101111011111001000101000010000101111001100011000011101012112222121111112122211222211221111112121212121112122212122112222121212211111111111111111111111111", "positions_angstrom": [[8.692, 5.474, 14.512], [1.394, 6.51, 7.66], [8.62, 4.161, 5.402], [3.861, 4.443, 13.829], [8.257, 10.079, 8.942], [5.277, 7.773, 5.874], [3.845, 8.242, 6.442], [9.301, 0.424, 6.841], [5.029, 8.503, 10.309], [4.896, 7.31, 9.153], [1.675, 0.043, 9.028], [8.517, 4.153, 8.53], [9.757, 8.275, 7.574], [2.667, 0.768, 7.991], [8.415, 9.559, 10.451], [6.835, 0.38, 12.571], [5.412, 1.007, 12.176], [6.628, 7.547, 6.728], [4.44, 6.042, 10.021], [1.611, 0.559, 12.072], [4.158, 2.295, 10.303], [9.916, 5.454, 13.463], [4.367, 3.67, 6.445], [6.12, 8.301, 11.486], [9.853, 9.028, 10.98], [9.564, 2.423, 14.918], [7.167, 3.625, 10.808], [9.475, 6.53, 12.228], [2.022, 5.938, 6.277], [6.277, 7.185, 8.295], [7.532, 8.217, 10.717], [3.202, 4.806, 6.311], [3.911, 0.792, 6.98], [8.727, 9.536, 7.492], [6.572, 2.587, 9.697], [3.847, 7.892, 8.046], [10.357, 7.465, 11.201], [3.892, 2.138, 6.022], [4.679, 3.568, 8.034], [0.535, 7.675, 8.38], [0.061, 2.708, 6.571], [7.885, 2.934, 12.033], [7.195, 4.681, 6.073], [7.486, 8.92, 6.66], [1.434, 8.998, 8.624], [0.747, 5.16, 5.56], [9.906, 8.628, 14.098], [3.81, 9.864, 6.2], [10.506, 6.905, 9.708], [7.804, 0.281, 11.269], [6.364, 9.274, 12.78], [2.731, 1.648, 12.389], [7.202, 4.192, 7.611], [10.064, 4.243, 6.222], [5.919, 4.453, 11.386], [4.94, 5.688, 11.534], [5.148, 2.332, 8.963], [7.341, 6.294, 6.012], [0.371, 0.977, 8.827], [4.213, 2.057, 11.936], [1.998, 0.033, 10.59], [2.702, 7.331, 5.688], [9.688, 4.899, 7.673], [8.979, 2.593, 8.647], [5.714, 4.137, 5.595], [3.723, 5.483, 12.562], [4.486, 3.147, 13.108], [8.164, 4.657, 10.01], [9.943, 1.676, 7.695], [5.849, 6.881, 12.204], [5.21, 1.019, 7.976], [1.287, 7.572, 11.942], [10.432, 0.486, 24.695], [2.804, 6.9, 17.454], [10.42, 1.424, 20.762], [1.683, 2.879, 22.679], [3.435, 4.296, 23.16], [1.683, 1.634, 24.267], [8.689, 6.878, 24.27], [1.699, 5.449, 16.122], [6.935, 4.297, 23.16], [8.698, 2.54, 20.546], [0.73, 6.146, 14.235], [8.704, 7.772, 20.646], [10.358, 3.931, 20.953], [3.342, 5.206, 19.199], [1.482, 6.066, 19.416], [8.694, 8.128, 22.688], [8.592, 3.82, 18.941], [1.684, 5.407, 22.88], [10.436, 9.542, 23.173], [1.686, 8.128, 22.687], [1.708, 2.422, 20.605], [10.369, 6.698, 21.117], [10.439, 8.175, 24.65], [3.434, 8.177, 24.643], [8.684, 1.631, 24.265], [3.432, 2.929, 24.635], [1.69, 3.627, 19.091], [6.958, -0.021, 19.468], [10.433, 2.927, 24.64], [5.184, 0.158, 22.876], [8.591, 9.047, 19.031], [8.685, 1.033, 19.029], [7.018, 9.257, 21.066], [1.401, 8.621, 19.2], [5.151, 7.772, 20.563], [5.221, 2.67, 20.526], [5.186, 5.411, 22.872], [10.639, 9.59, 17.346], [6.932, 2.928, 24.631], [3.541, 4.039, 20.946], [3.432, 9.545, 23.169], [9.232, 7.985, 17.337], [3.439, 5.734, 24.688], [6.925, 4.014, 20.983], [8.686, 0.155, 22.881], [3.166, 9.837, 17.646], [3.482, 9.33, 20.936], [1.803, 0.766, 19.267], [3.434, 0.488, 24.691], [0.42, 7.102, 16.731], [1.682, 0.156, 22.882], [5.182, 2.884, 22.677], [6.934, 9.546, 23.168], [7.811, 8.114, 16.182], [6.936, 5.734, 24.688], [6.922, 1.46, 20.838], [8.69, 2.879, 22.679], [8.687, 5.408, 22.876], [10.45, 4.824, 19.054], [10.447, -0.116, 19.318], [5.183, 1.634, 24.261], [5.187, 6.881, 24.266], [10.435, 5.732, 24.692], [10.436, 4.294, 23.165], [10.377, 9.236, 21.037], [1.686, 6.879, 24.271], [3.399, 4.531, 17.228], [6.937, 8.176, 24.64], [6.99, 6.725, 20.721], [5.185, 8.133, 22.684], [6.932, 0.488, 24.689], [6.949, 5.247, 19.267], [0.129, 1.192, 12.258], [1.915, 8.497, 17.077], [5.116, 6.299, 19.163], [6.851, 5.262, 17.203], [7.774, 7.543, 14.113], [3.671, -0.013, 19.378], [8.558, 3.892, 16.218], [5.331, 4.276, 16.657], [5.215, 1.114, 19.006], [9.322, 2.231, 13.179], [5.306, 9.162, 19.141], [10.178, 3.993, 12.846], [5.331, 3.848, 18.875], [7.765, 0.966, 13.714], [4.981, 4.997, 14.904], [1.775, 9.887, 13.154], [1.08, 8.225, 13.742], [3.554, 1.478, 20.792], [2.514, 4.318, 14.674], [1.503, 7.557, 20.712], [8.914, 6.448, 18.875], [3.309, 6.805, 20.812], [6.138, 2.78, 16.278], [10.733, 4.516, 17.056], [2.304, 8.288, 15.248]]}, "run_times": ["melt and quench of 2 cells with the learned potential PET-MAD, 64 runs (169 atoms): 3,051 to 6,367 s each on 4 vCPUs (AMD EPYC).", "r²SCAN relaxation, 128 runs (169 atoms): 98 to 828 s each on 16 vCPUs (AMD EPYC, Intel Xeon).", "HSE06 single point, 3 runs (169 atoms): 492 to 898 s each on 16 vCPUs (AMD EPYC, Intel Xeon)."]}